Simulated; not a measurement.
{"material": "amorphous Zr₉₄Nb₆ oxide", "family": "amorphous high-κ oxides", "design": {"base": "Zr", "second": "Nb", "second_percent": 6, "third": null, "third_percent": 0, "fourth": null, "fourth_percent": 0, "nitrogen": 0}, "nominal_atomic_percent": {"Nb": 1.98, "O": 67.0, "Zr": 31.02}, "method": "The learned potential PET-MAD-S 1.6 cooled 6 melts of about 100 atoms (starting temperature 3600 to 4200 K) at 80 to 240 K/ps, with its pressure corrected to DFT's, to 45% of their starting temperature, and then to 300 K in a few ps. r²SCAN+rVV10 then relaxed each glass's atoms and volume at 0 K. Springs kept the hot anions from pairing. So fast a quench leaves more disorder than a real glass has, and the composition may really crystallise or unmix. VASP then calculated the cells in r²SCAN+rVV10 at one k-point, without spin. A cell counts as relaxed if no force is over 0.15 eV/Å. A learned potential proposes how the ions follow a strain or a field, and directions in which it slides are pinned. That can leave one cell's modulus a fifth too high. The moduli are Voigt's averages, an upper bound. Neighbours are counted within 1.32 times the cation's usual distance to its three nearest anions, and their means are over the cations. The mean bond length averages each kind of bond's median. The formation energy is from the elements' crystals and molecules, whose runs had their own cutoff and k-meshes, with no correction. The electrons' responses are plain r²SCAN's. The spectrum is of independent electrons on a finer mesh, with the empty bands raised by HSE06's shift. Tauc's line is fitted where α is 30,000 to 200,000 per cm, and no gap is given where it ends well below the cells' lowest transitions. The index is at 633 nm, from ε∞ in a finite field, with that spectrum's dispersion.", "check_against_measurements": {"summary": "Against measurements on dense films and bulk glasses of oxides and oxynitrides, this method's mean error, and its root-mean-square error in a change, were: density 1% low and 5% (45 cases); Young's modulus 18% low and 21% (29 cases); index 1% high and 3% (34 cases); dielectric constant κ 3% low and 37% (76 cases); Tauc gap 13% low and 23% (31 cases, and 1 with no value). Over amorphous materials of all sorts, they were 1% high and 2% for 50 bond lengths, and 1% high and 13% for 53 coordination numbers. No formation energy or thermal conductivity was compared.", "properties": {"density": {"bar": "met", "least_change_taken_as_resolved": "12%"}, "Young's modulus": {"bar": "missed, with an error in a change of 21% (23% among films), against a bar of 11% and 64% for predicting no change", "least_change_taken_as_resolved": "26%"}, "refractive index": {"bar": "missed, with an error in a change of 4.1% among films, against a bar of 3.5% and 19% for predicting no change", "least_change_taken_as_resolved": "7%"}, "dielectric constant κ": {"bar": "missed, with an error in a change of 37% (45% among films), against a bar of 15% and 90% for predicting no change", "least_change_taken_as_resolved": "57%"}, "Tauc gap": {"bar": "missed, with an error in a change of 23%, against a bar of 9% and 39% for predicting no change", "least_change_taken_as_resolved": "26%"}, "mean bond length": {"bar": "missed, with an error in a change of 2.7% among films, against a bar of 2% and 22% for predicting no change", "least_change_taken_as_resolved": "4%"}, "mean coordination number": {"bar": "missed, with an error in a change of 13% (15% among films), against a bar of 10% and 69% for predicting no change", "least_change_taken_as_resolved": "17%"}}}, "known_limit": "In the comparison with measurements, five of nine films with much La or Zr had a calculated κ of 1.6 to 1.8 times the measured one, though two of LaLuO₃ had a third too little. So a rise in κ that comes from adding either may not be real.", "density_g_per_cm3": {"mean": 5.467, "standard_error": 0.055, "cells": 6}, "youngs_modulus_gpa": {"mean": 138.665, "standard_error": 4.613, "cells": 6}, "refractive_index": {"mean": 2.204, "standard_error": 0.011, "cells": 4}, "static_dielectric_constant": {"mean": 24.567, "standard_error": 0.858, "cells": 4}, "tauc_gap_ev": {"mean": 4.7, "standard_error": 0.028, "cells": 4}, "mean_coordination": {"mean": 6.535, "standard_error": 0.057, "cells": 6}, "mean_bond_length_angstrom": {"mean": 2.124, "standard_error": 0.004, "cells": 6}, "formation_energy_ev_per_atom": {"mean": -3.604, "standard_error": 0.009, "cells": 6}, "reuss_lower_bound_on_youngs_modulus_gpa": 127.645, "neighbours": {"Nb": {"O": {"number": 6.25, "median_distance_angstrom": 1.996}}, "O": {"Nb": {"number": 0.187, "median_distance_angstrom": 1.996}, "Zr": {"number": 3.032, "median_distance_angstrom": 2.132}}, "Zr": {"O": {"number": 6.554, "median_distance_angstrom": 2.132}}}, "spectrum": {"note": "Near and below the gap it includes the defect states that so fast a quench leaves.", "photon_energy_ev": [3.7, 4.2, 4.7, 5.2, 5.7, 6.2, 6.7, 7.2, 7.7], "epsilon_2": [0.0, 0.0, 0.028, 0.386, 1.21, 2.651, 4.27, 5.603, 6.153]}, "notes_on_the_results": {"remarks": ["1 of the 6 melts showed Bragg peaks at first, and ended amorphous only when cooled again, faster.", "HSE06's highest filled and lowest empty levels at Γ, which may be a defect's, lie 4.87, 4.69, 4.44, 4.68 eV apart in the cells. It puts the six levels on each side of the gap 1.11 eV further apart, on average, than r²SCAN does.", "Tauc's line is fitted to the cells' mean r²SCAN spectrum of independent electrons, raised by that much, where α is 30,000 to 200,000 cm⁻¹. α first reaches 10,000 cm⁻¹ at 4.90 eV and 100,000 cm⁻¹ at 5.60 eV.", "The cells' own indices are 2.211, 2.232, 2.185, 2.189, and those cells' mean density is 5.478 g/cm³."]}, "run_times": ["melt and quench on the learned potential PET-MAD-S 1.6 (with VASP's single points, to correct its pressure), 6 runs (100 atoms): 5,667 to 8,609 s each on 4 vCPUs (AMD EPYC).", "r²SCAN+rVV10 relaxation in VASP, 6 runs (100 atoms): 278 to 1,857 s each on 16 vCPUs (AMD EPYC, Intel Xeon).", "r²SCAN response to a field in VASP, 4 runs (100 atoms): 2,115 to 2,640 s each on 16 vCPUs (AMD EPYC, Intel Xeon).", "r²SCAN+rVV10 force constants in VASP, 4 runs (100 atoms): 465 to 1,065 s each on 16 vCPUs (AMD EPYC, Intel Xeon).", "r²SCAN+rVV10 elastic constants in VASP, 6 runs (100 atoms): 738 to 1,284 s each on 16 vCPUs (AMD EPYC, Intel Xeon).", "HSE06 levels in VASP, 4 runs (100 atoms): 183 to 360 s each on 16 vCPUs (AMD EPYC, Intel Xeon).", "r²SCAN optical spectrum in VASP, 4 runs (100 atoms): 673 to 1,058 s each on 16 vCPUs (AMD EPYC, Intel Xeon)."]}